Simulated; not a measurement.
{"material": "amorphous Al₅₅Hf₄₅ oxynitride with 46% N", "nominal_atomic_percent": {"Al": 22.89, "Hf": 18.73, "N": 26.85, "O": 31.52}, "how_its_cells_were_made": "The learned potential PET-MAD-S 1.6 cooled 6 melts of about 101 atoms (starting temperature 3600 to 4500 K) at 80 to 98 K/ps, with its pressure corrected to DFT's, to 45% of their starting temperature, and then to 300 K in a few ps. VASP, in r²SCAN+rVV10 without spin, then relaxed each glass's atoms and volume at 0 K. Springs kept the hot anions from pairing. So fast a quench leaves more disorder than a real glass has, and the composition may really crystallise or unmix.", "cells": 6, "density": {"method": "The volume that VASP's r²SCAN+rVV10 gave after the learned potential's quench.", "known_error": "It was 4% from the measured density (root mean square) in 45 oxide glasses and dense films.", "g_per_cm3": 6.74}, "thermal_conductivity": {"method": "Calculated by the harmonic theory of Allen and Feldman, in r²SCAN+rVV10 without spin, by our plane-wave PAW DFT code. That relaxed each cell's atoms again at its volume, to 0.003 eV/Å, and found its force constants by perturbation theory, at 500 eV and Γ. They were interpolated to 4×4×4 wavevectors, with the long-ranged forces of the Born charges. A mode's diffusivity sums its couplings to the others by the heat flux, and we gave that sum's delta function a Gaussian's standard deviation of 1.3 to 1.4 meV, which is four spacings of the lower half of the modes. The modes have Bose–Einstein statistics, and the structure is frozen at every temperature. Anharmonicity, the long free paths of sound waves, any electrons' heat and a film's interfaces are left out.", "known_error": "It usually reads low, and it failed its check on films. For about 55 bulk oxide glasses at room temperature, it gave a median 0.8 of the measured value, and 0.65 to 1.1 for eight in ten. About a quarter of those were measured as diffusivities, which we multiplied by our own heat capacities. For 19 oxide and nitride films the median was 0.8 too, but that range was 0.5 to 1.6, and it predicted the changes between one laboratory's films no better than assuming none. In–Zn and In–Ga–Zn oxides read 0.45 to 0.75, and no oxide of Hf or Zr could be checked. Other temperatures are nearly unchecked, and the cold values can be much lower still, as Si₃N₄'s was at 100 K.", "numerical_tests": "In tests on three to fourteen oxide cells each, other k-points, a higher cutoff or HSE06 moved the value at 300 K by under 2%. Twice the atoms moved Al₂O₃'s by 2%, and SiO₂'s by −1 ± 8%. VASP's force constants, with our own sum, agreed within 3% in two cells.", "at_300_k_w_per_m_k": 0.834, "its_standard_error_over_the_cells": 0.01, "by_cell_at_300_k_w_per_m_k": {"1": 0.836, "2": 0.833, "3": 0.846, "4": 0.837, "5": 0.875, "6": 0.775}, "thermal_diffusivity_at_300_k_mm2_per_s": 0.346, "by_temperature_w_per_m_k": {"100 K": 0.348, "150 K": 0.516, "200 K": 0.651, "250 K": 0.755, "300 K": 0.834, "400 K": 0.936, "500 K": 0.995, "600 K": 1.03}}, "minimum_thermal_conductivity": {"method": "Cahill and Pohl's formula, for comparison, with the speeds of sound from Voigt's averages of VASP's r²SCAN+rVV10 elastic constants. For those a learned potential proposed how the ions follow a strain.", "known_error": "For about 75 oxides and nitrides, the value at 300 K was a median 1.0 times the measured one, and 0.7 to 1.6 for eight in ten. Such cells' Young's moduli average about a fifth under the measured ones, so the speeds are probably a tenth low.", "longitudinal_and_transverse_speeds_km_per_s": [5.88, 3.1], "at_300_k_w_per_m_k": 1.1, "at_high_temperature_w_per_m_k": 1.3}, "thermodynamics": {"method": "Our harmonic sums over the same r²SCAN+rVV10 modes of our DFT code, at constant volume.", "known_error": "They weren't checked against measurements. They leave out anharmonicity, expansion, the glass transition and the configurational entropy.", "heat_capacity_j_per_g_k": {"100 K": 0.129, "150 K": 0.203, "200 K": 0.266, "250 K": 0.317, "300 K": 0.357, "400 K": 0.41, "500 K": 0.442, "600 K": 0.462}, "vibrational_entropy_at_300_k_j_per_k_and_mole_of_atoms": 16.7, "zero_point_energy_mev_per_atom": 80.3}, "vibrations": {"method": "Our sums over the same harmonic r²SCAN+rVV10 modes and Allen–Feldman diffusivities of our DFT code, with the cells pooled. A participation ratio is 1 where all atoms share a mode's energy equally.", "known_error": "They weren't checked against measurements. In four cells of various glasses, VASP's wavenumbers agreed within about 5 cm⁻¹ (root mean square). So small a cell describes the lowest band poorly, and overstates a localised mode's participation ratio.", "columns": ["per cent of the modes", "their mean diffusivity in mm²/s", "per cent of the conductivity at 300 K", "their mean participation ratio at Γ", "per cent of the infrared intensity at Γ, by the Born charges of every cell"], "by_wavenumber_per_cm": {"0 to 50": [1.0, 1.026, 4.5, 0.07, 0.0], "50 to 100": [5.9, 0.476, 11.6, 0.16, 0.7], "100 to 150": [7.9, 0.348, 11.1, 0.18, 1.2], "150 to 200": [6.9, 0.323, 8.8, 0.29, 2.4], "200 to 250": [6.4, 0.347, 8.4, 0.38, 3.7], "250 to 300": [6.4, 0.374, 8.6, 0.38, 4.2], "300 to 350": [6.7, 0.365, 8.3, 0.39, 6.0], "350 to 400": [6.6, 0.361, 7.6, 0.39, 6.7], "400 to 450": [6.5, 0.339, 6.6, 0.38, 6.7], "450 to 500": [6.6, 0.312, 5.7, 0.36, 8.4], "500 to 550": [6.1, 0.287, 4.4, 0.33, 9.7], "550 to 600": [5.7, 0.266, 3.5, 0.3, 13.0], "600 to 650": [5.1, 0.267, 2.8, 0.29, 9.9], "650 to 700": [5.0, 0.264, 2.5, 0.27, 8.1], "700 to 750": [4.9, 0.255, 2.1, 0.25, 6.6], "750 to 800": [4.5, 0.249, 1.6, 0.21, 4.9], "800 to 850": [3.6, 0.241, 1.1, 0.18, 3.6], "850 to 900": [2.7, 0.203, 0.6, 0.13, 2.5], "900 to 950": [1.3, 0.142, 0.2, 0.07, 1.4], "950 to 1000": [0.2, 0.05, 0.0, 0.03, 0.2]}}, "dielectric_response": {"method": "Perturbation theory in r²SCAN+rVV10 by our DFT code, on a shifted 2×2×2 mesh, with the ions' part from the harmonic modes at Γ. One soft mode can dominate that part in a cell, so these are medians over every cell.", "known_error": "These weren't themselves checked against measurements. In 356 oxide cells both constants were a median 2% above those of a method in VASP, whose static constant erred by about 25% against measured oxides. That one was 1.6 to 1.8 times too high for five of nine films with much La or Zr, and only 0.4 to 0.6 of the four highest measured constants, those of Nb₂O₅, SrTa₂O₆, LaLuO₃ and a bismuth borate.", "electronic_dielectric_constant": 4.65, "static_dielectric_constant": 16.3, "mean_born_charges_e": {"Al": 2.83, "Hf": 4.52, "N": -2.82, "O": -2.36}}, "run_times": ["r²SCAN+rVV10 relaxation, perturbation theory with a field and Allen–Feldman sums in our DFT code, 6 runs (101 to 103 atoms): 569 to 692 s each on 16 vCPUs (AMD EPYC)."]}